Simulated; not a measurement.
{"series": "Core levels after adsorption of TaCl5 on Si₀.₅Ge₀.₅(100)", "what_changes": "how the surface is ended", "about": "These values are gathered from the members' own records, and the series may have further members that aren't given here. A pair of members is compared in the methods that have both. The methods disagree on it if two put it in opposite orders, each by more than any stated margin, and it's otherwise too close to tell if one is within that margin. Signs are counted likewise. A percentage is null where the mean size is within the margin. Agreement between methods doesn't show that they're right.", "quantities": [{"quantity": "Ta 4f7/2 binding energy from the clean face's vacuum level, in eV", "methods_and_checks": ["Plane-wave PAW DFT in VASP 6.6.1, as the difference of total energies with and without a core hole, corrected on a surface for the hole's periodic images. Each functional takes the same structure, which r²SCAN+rVV10 in our DFT code relaxed, mostly from a learned potential's proposal. Each element's binding energies are tied to one measured line, so the functionals' agreement on their size shows little, and it's their changes between members that test them. The runs have a frozen core, and on our test molecules r²SCAN's 2p shifts of Al, Si, P and S were on average 6 to 7% larger than all-electron PySCF's, by up to 0.6 eV, and some metals' were off by as large a share or more. A small shift whose initial- and final-state parts nearly cancel can be off by a larger one. A member with unlike atoms of an element gives the sort that its note names. Unless the quantity names an element, that atom can be of another element from one member to the next, as the one that binds comes first. Outside metals each face has its own zero, its vacuum level, so a change of binding energy between faces includes that of their potentials, and spectra wouldn't show it as it stands. Members can differ in their site and coverage, and their own records have the known errors."], "members": [{"member": "bare Si₀.₅Ge₀.₅(100), with buckled dimers (p(2×2))", "note": "4f7/2 of Ta in TaCl5, bonded to 5 Cl, and to Ge of the surface; its own record has a doubt; its sort is unchecked against measurements. Its energy was slow to settle, probably as electrons drifted into a level that the hole pulls down, so every functional's value may include some or all of that transfer.", "r²SCAN": 30.76, "HSE06": 30.77, "PBEsol": 30.25}, {"member": "Si₀.₅Ge₀.₅(100)-(2×1), with one H on each dimer atom", "note": "4f7/2 of Ta in TaCl5, bonded to H and 5 Cl; its own record has a doubt; its sort is unchecked against measurements. Its energy was slow to settle, probably as electrons drifted into a level that the hole pulls down, so every functional's value may include some or all of that transfer. Its values, but for PBEsol's, are from a second start, which stops sooner, with less transfer of electrons, and where a transfer is real the first may be the better.", "PBEsol": 30.84}]}, {"quantity": "shift from free TaCl5's Ta bonded to 5 Cl, in eV", "methods_and_checks": ["Plane-wave PAW DFT in VASP 6.6.1, as the difference of total energies with and without a core hole, corrected on a surface for the hole's periodic images. Each functional takes the same structure, which r²SCAN+rVV10 in our DFT code relaxed, mostly from a learned potential's proposal. Each element's binding energies are tied to one measured line, so the functionals' agreement on their size shows little, and it's their changes between members that test them. The runs have a frozen core, and on our test molecules r²SCAN's 2p shifts of Al, Si, P and S were on average 6 to 7% larger than all-electron PySCF's, by up to 0.6 eV, and some metals' were off by as large a share or more. A small shift whose initial- and final-state parts nearly cancel can be off by a larger one. A member with unlike atoms of an element gives the sort that its note names. Unless the quantity names an element, that atom can be of another element from one member to the next, as the one that binds comes first. Outside metals each face has its own zero, its vacuum level, so a change of binding energy between faces includes that of their potentials, and spectra wouldn't show it as it stands. Members can differ in their site and coverage, and their own records have the known errors."], "members": [{"member": "bare Si₀.₅Ge₀.₅(100), with buckled dimers (p(2×2))", "note": "4f7/2 of Ta in TaCl5, bonded to 5 Cl, and to Ge of the surface; counted from free TaCl5's Ta bonded to 5 Cl; its own record has a doubt; its sort is unchecked against measurements. Its energy was slow to settle, probably as electrons drifted into a level that the hole pulls down, so every functional's value may include some or all of that transfer.", "r²SCAN": -3.08, "HSE06": -3.07, "PBEsol": -3.0}, {"member": "Si₀.₅Ge₀.₅(100)-(2×1), with one H on each dimer atom", "note": "4f7/2 of Ta in TaCl5, bonded to H and 5 Cl; counted from free TaCl5's Ta bonded to 5 Cl; its own record has a doubt; its sort is unchecked against measurements. Its energy was slow to settle, probably as electrons drifted into a level that the hole pulls down, so every functional's value may include some or all of that transfer. Its values, but for PBEsol's, are from a second start, which stops sooner, with less transfer of electrons, and where a transfer is real the first may be the better.", "HSE06": -2.34, "PBEsol": -2.41}]}, {"quantity": "Cl 2p3/2 binding energy from the clean face's vacuum level, in eV", "methods_and_checks": ["Plane-wave PAW DFT in VASP 6.6.1, as the difference of total energies with and without a core hole, corrected on a surface for the hole's periodic images. Each functional takes the same structure, which r²SCAN+rVV10 in our DFT code relaxed, mostly from a learned potential's proposal. Each element's binding energies are tied to one measured line, so the functionals' agreement on their size shows little, and it's their changes between members that test them. The runs have a frozen core, and on our test molecules r²SCAN's 2p shifts of Al, Si, P and S were on average 6 to 7% larger than all-electron PySCF's, by up to 0.6 eV, and some metals' were off by as large a share or more. A small shift whose initial- and final-state parts nearly cancel can be off by a larger one. A member with unlike atoms of an element gives the sort that its note names. Unless the quantity names an element, that atom can be of another element from one member to the next, as the one that binds comes first. Outside metals each face has its own zero, its vacuum level, so a change of binding energy between faces includes that of their potentials, and spectra wouldn't show it as it stands. Members can differ in their site and coverage, and their own records have the known errors."], "members": [{"member": "bare Si₀.₅Ge₀.₅(100), with buckled dimers (p(2×2))", "note": "2p3/2 of Cl in TaCl5, bonded to Ta, and to Si of the surface; its own record has a doubt; its sort is unchecked against measurements", "r²SCAN": 204.26, "HSE06": 204.21, "PBEsol": 204.18}, {"member": "Si₀.₅Ge₀.₅(100)-(2×1), with one H on each dimer atom", "note": "2p3/2 of Cl in TaCl5, bonded to Ta; the mean of 4 at 203.64 and 1 at 204.38 in r²SCAN; its sort is unchecked against measurements", "r²SCAN": 203.79, "HSE06": 203.81, "PBEsol": 203.76}], "agreement": {"margin": 0.1, "all methods": {"on_each_member's_sign": {"agree": 2, "disagree": 0}, "on_each_pair's_order": {"agree": 1, "disagree": 0}}, "HSE06 against r²SCAN": {"on_each_member's_sign": {"agree": 2, "disagree": 0}, "on_each_pair's_order": {"agree": 1, "disagree": 0}, "mean_difference": -0.015, "mean_absolute_difference_as_percent_of_the_mean_size": 0.0, "mean_absolute_difference_in_changes_between_members_as_percent_of_their_mean_size": 14.9}, "PBEsol against r²SCAN": {"on_each_member's_sign": {"agree": 2, "disagree": 0}, "on_each_pair's_order": {"agree": 1, "disagree": 0}, "mean_difference": -0.055, "mean_absolute_difference_as_percent_of_the_mean_size": 0.0, "mean_absolute_difference_in_changes_between_members_as_percent_of_their_mean_size": 10.6}}}, {"quantity": "shift from free TaCl5's Cl bonded to Ta, in eV", "methods_and_checks": ["Plane-wave PAW DFT in VASP 6.6.1, as the difference of total energies with and without a core hole, corrected on a surface for the hole's periodic images. Each functional takes the same structure, which r²SCAN+rVV10 in our DFT code relaxed, mostly from a learned potential's proposal. Each element's binding energies are tied to one measured line, so the functionals' agreement on their size shows little, and it's their changes between members that test them. The runs have a frozen core, and on our test molecules r²SCAN's 2p shifts of Al, Si, P and S were on average 6 to 7% larger than all-electron PySCF's, by up to 0.6 eV, and some metals' were off by as large a share or more. A small shift whose initial- and final-state parts nearly cancel can be off by a larger one. A member with unlike atoms of an element gives the sort that its note names. Unless the quantity names an element, that atom can be of another element from one member to the next, as the one that binds comes first. Outside metals each face has its own zero, its vacuum level, so a change of binding energy between faces includes that of their potentials, and spectra wouldn't show it as it stands. Members can differ in their site and coverage, and their own records have the known errors."], "members": [{"member": "bare Si₀.₅Ge₀.₅(100), with buckled dimers (p(2×2))", "note": "2p3/2 of Cl in TaCl5, bonded to Ta, and to Si of the surface; counted from free TaCl5's Cl bonded to Ta (the mean of 5 such atoms, at 205.97 eV in r²SCAN, which lie from 205.54 to 206.26); its own record has a doubt; its sort is unchecked against measurements", "r²SCAN": -1.71, "HSE06": -1.79, "PBEsol": -1.79}, {"member": "Si₀.₅Ge₀.₅(100)-(2×1), with one H on each dimer atom", "note": "2p3/2 of Cl in TaCl5, bonded to Ta; the mean of 4 at -2.33 and 1 at -1.58 in r²SCAN; counted from free TaCl5's Cl bonded to Ta (the mean of 5 such atoms, at 205.97 eV in r²SCAN, which lie from 205.54 to 206.26); its sort is unchecked against measurements", "r²SCAN": -2.18, "HSE06": -2.19, "PBEsol": -2.21}], "agreement": {"margin": 0.1, "all methods": {"on_each_member's_sign": {"agree": 2, "disagree": 0}, "on_each_pair's_order": {"agree": 1, "disagree": 0}}, "HSE06 against r²SCAN": {"on_each_member's_sign": {"agree": 2, "disagree": 0}, "on_each_pair's_order": {"agree": 1, "disagree": 0}, "mean_difference": -0.045, "mean_absolute_difference_as_percent_of_the_mean_size": 2.3, "mean_absolute_difference_in_changes_between_members_as_percent_of_their_mean_size": 14.9}, "PBEsol against r²SCAN": {"on_each_member's_sign": {"agree": 2, "disagree": 0}, "on_each_pair's_order": {"agree": 1, "disagree": 0}, "mean_difference": -0.055, "mean_absolute_difference_as_percent_of_the_mean_size": 2.8, "mean_absolute_difference_in_changes_between_members_as_percent_of_their_mean_size": 10.6}}}]}